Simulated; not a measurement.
{"material": "amorphous Hf₅₄Y₃₈Al₈ oxynitride with 19% N", "family": "amorphous high-κ oxides", "design": {"base": "Hf", "second": "Y", "second_percent": 38, "third": "Al", "third_percent": 8, "fourth": null, "fourth_percent": 0, "nitrogen": 19}, "nominal_atomic_percent": {"Al": 3.06, "Hf": 20.64, "N": 11.74, "O": 50.04, "Y": 14.52}, "method": "The learned potential PET-MAD-S 1.6 cooled 6 melts of about 102 atoms (starting temperature 4200 to 4500 K) at 93 to 300 K/ps, with its pressure corrected to DFT's, to 45% of their starting temperature, and then to 300 K in a few ps. r²SCAN+rVV10 then relaxed each glass's atoms and volume at 0 K. Springs kept the hot anions from pairing. So fast a quench leaves more disorder than a real glass has, and the composition may really crystallise or unmix. VASP then calculated the cells in r²SCAN+rVV10 at one k-point, without spin. A learned potential proposes how the ions follow a strain or a field, and directions in which it slides are pinned. That can leave one cell's modulus a fifth too high. The moduli are Voigt's averages, an upper bound. Neighbours are counted within 1.32 times the cation's usual distance to its three nearest anions, and their means are over the cations. The mean bond length averages each kind of bond's median. The formation energy is from the elements' crystals and molecules, with no correction. The electrons' responses are plain r²SCAN's. The spectrum is of independent electrons on a finer mesh, with the empty bands raised by HSE06's shift. Tauc's line is fitted where α is 30,000 to 200,000 per cm, and no gap is given where it ends well below the cells' lowest transitions. The index is at 633 nm, from ε∞ in a finite field, with that spectrum's dispersion.", "check_against_measurements": {"summary": "Against measurements on dense films and bulk glasses of oxides and oxynitrides, this method's mean error, and its root-mean-square error in a change, were: density 1% low and 5% (45 cases); Young's modulus 18% low and 21% (29 cases); index 1% high and 3% (34 cases); dielectric constant κ 3% low and 37% (76 cases); Tauc gap 13% low and 23% (31 cases, and 1 with no value). Over amorphous materials of all sorts, they were 1% high and 2% for 50 bond lengths, and 1% high and 13% for 53 coordination numbers. No formation energy or thermal conductivity was compared.", "properties": {"density": {"bar": "met", "least_change_taken_as_resolved": "12%"}, "Young's modulus": {"bar": "missed, with an error in a change of 21% (23% among films), against a bar of 11% and 64% for predicting no change", "least_change_taken_as_resolved": "26%"}, "refractive index": {"bar": "missed, with an error in a change of 4.1% among films, against a bar of 3.5% and 19% for predicting no change", "least_change_taken_as_resolved": "7%"}, "dielectric constant κ": {"bar": "missed, with an error in a change of 37% (45% among films), against a bar of 15% and 90% for predicting no change", "least_change_taken_as_resolved": "57%"}, "Tauc gap": {"bar": "missed, with an error in a change of 23%, against a bar of 9% and 39% for predicting no change", "least_change_taken_as_resolved": "26%"}, "mean bond length": {"bar": "missed, with an error in a change of 2.7% among films, against a bar of 2% and 22% for predicting no change", "least_change_taken_as_resolved": "4%"}, "mean coordination number": {"bar": "missed, with an error in a change of 13% (15% among films), against a bar of 10% and 69% for predicting no change", "least_change_taken_as_resolved": "17%"}}}, "density_g_per_cm3": {"mean": 7.438, "standard_error": 0.092, "cells": 6}, "youngs_modulus_gpa": {"mean": 129.639, "standard_error": 7.966, "cells": 6}, "refractive_index": {"mean": 2.144, "standard_error": 0.018, "cells": 4}, "static_dielectric_constant": {"mean": 20.113, "standard_error": 1.266, "cells": 4}, "tauc_gap_ev": {"mean": 4.162, "standard_error": 0.046, "cells": 4}, "mean_coordination": {"mean": 5.97, "standard_error": 0.06, "cells": 6}, "mean_bond_length_angstrom": {"mean": 2.178, "standard_error": 0.006, "cells": 6}, "formation_energy_ev_per_atom": {"mean": -3.317, "standard_error": 0.009, "cells": 6}, "neighbours": {"Al": {"N": {"number": 0.632, "median_distance_angstrom": 1.851}, "O": {"number": 3.789, "median_distance_angstrom": 1.798}}, "Hf": {"N": {"number": 1.484, "median_distance_angstrom": 2.104}, "O": {"number": 4.381, "median_distance_angstrom": 2.108}}, "N": {"Al": {"number": 0.167, "median_distance_angstrom": 1.851}, "Hf": {"number": 2.597, "median_distance_angstrom": 2.104}, "Y": {"number": 1.306, "median_distance_angstrom": 2.394}}, "O": {"Al": {"number": 0.235, "median_distance_angstrom": 1.798}, "Hf": {"number": 1.804, "median_distance_angstrom": 2.108}, "Y": {"number": 1.569, "median_distance_angstrom": 2.311}}, "Y": {"N": {"number": 1.056, "median_distance_angstrom": 2.394}, "O": {"number": 5.393, "median_distance_angstrom": 2.311}}}, "spectrum": {"note": "Near and below the gap it includes the defect states that so fast a quench leaves.", "photon_energy_ev": [3.2, 3.7, 4.2, 4.7, 5.2, 5.7, 6.2, 6.7, 7.2], "epsilon_2": [0.0, 0.0, 0.068, 0.409, 1.309, 2.388, 3.203, 3.85, 4.526]}, "notes_on_the_results": {"remarks": ["1 of the 6 melts showed Bragg peaks at first, and ended amorphous only when cooled again, faster.", "HSE06's highest filled and lowest empty levels at Γ, which may be a defect's, lie 4.31, 3.97, 3.95, 4.14 eV apart in the cells. It puts the six levels on each side of the gap 0.88 eV further apart, on average, than r²SCAN does.", "Tauc's line is fitted to the cells' mean r²SCAN spectrum of independent electrons, raised by that much, where α is 30,000 to 200,000 cm⁻¹. α first reaches 10,000 cm⁻¹ at 4.35 eV and 100,000 cm⁻¹ at 5.05 eV.", "The cells' own indices are 2.173, 2.154, 2.091, 2.157, and those cells' mean density is 7.471 g/cm³."]}, "run_times": ["melt and quench on the learned potential PET-MAD-S 1.6, 5 runs (102 atoms): 5,350 to 8,673 s each on 4 vCPUs (AMD EPYC).", "r²SCAN+rVV10 relaxation in VASP, 6 runs (102 atoms): 270 to 1,418 s each on 16 vCPUs (AMD EPYC, Intel Xeon).", "r²SCAN response to a field in VASP, 4 runs (102 atoms): 1,248 to 1,369 s each on 16 vCPUs (AMD EPYC, Intel Xeon).", "r²SCAN+rVV10 force constants in VASP, 4 runs (102 atoms): 494 to 655 s each on 16 vCPUs (Intel Xeon).", "r²SCAN+rVV10 elastic constants in VASP, 6 runs (102 atoms): 856 to 2,097 s each on 16 vCPUs (AMD EPYC, Intel Xeon).", "HSE06 levels in VASP, 4 runs (102 atoms): 267 to 304 s each on 16 vCPUs (AMD EPYC, Intel Xeon).", "r²SCAN optical spectrum in VASP, 4 runs (102 atoms): 650 to 1,498 s each on 16 vCPUs (AMD EPYC).", "melt and quench on the learned potential PET-MAD-S 1.6 (with VASP's single points, to correct its pressure) (102 atoms): 8,596 s on 4 vCPUs (AMD EPYC)."]}